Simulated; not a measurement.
{"subject": "Diffusion of one S adatom on bare Si(100), with buckled dimers (p(2×2))", "series": ["Adatoms on bare Si(100), with buckled dimers (p(2×2)), in which the adatom changes", "S adatoms on bare faces of compounds and semiconductors, in which the substrate changes"], "substrate": "The cell has H₁₆Si₅₆ and one adatom, in 10.87 × 10.87 Å at 90°, and is 24.7 Å high. The slab was cut from the bulk crystal, with 7 atomic layers and an H-capped back. The lowest 2 layers and their H are held. Its lattice constants are r²SCAN+rVV10's. The p(2×2) buckling stands in for the real face's closely related c(4×2). The clean slab was relaxed in each semilocal method, also from one random shake, which found nothing lower by over 0.02 eV.", "method": {"r²SCAN+rVV10": "Plane-wave PAW in our DFT code, with a cutoff of 510 eV (the middle of a smooth one), 2 × 2 k-points shifted off Γ, Gaussian smearing of 0.01 eV extrapolated to zero, and a dipole correction. Spin is collinear, with a free moment. Each site and saddle is converged to 0.03 eV/Å on DFT's own forces, and each saddle's DFT curvature along its path is negative or nearly zero, unless a doubt says otherwise. Forces had an SCF tolerance of 1e-6 eV an atom, which is looser than the default. Each energy had the default, and the program's search for lower electronic states.", "rev-vdW-DF2": "Converged in the same way in the same cell, with a cutoff of 510 eV. Its points began at r²SCAN+rVV10's, and it had no search of its own for other sites or paths.", "PBEsol": "Converged in the same way in the same cell, with a cutoff of 510 eV. r²SCAN+rVV10's points didn't give its barriers, so it had a search of its own, from those paths.", "HSE06+D3(BJ)": "Single points on r²SCAN+rVV10's structures, at 510 eV, with the search for lower electronic states. D3 has its published weights, under which its coefficients can jump along a path, so the barriers are HSE06's without it. Only each route's highest saddle was repeated.", "search": "The learned potential PET-MAD-S v1.6.0 and then PET-OMat-S v1.0.0, corrected to this case's 460 r²SCAN+rVV10 points, proposed the structures. From 17 unlike places it found 36 sites and traced 221 paths between sites. Exchange with the surface's atoms isn't covered. Every energy here is DFT's, but which sites a saddle joins, and the stability of each point in other directions, rest on that corrected potential. One more round let routes stop at minima beneath the surface that lie above the lowest site, and gave no clearly lower route on the corrected potential.", "left_out": "The energies have no zero-point or thermal part, and no spin–orbit coupling. The cell is neutral, and the surface has no defects but those named."}, "known_errors": ["Against 87 measured barriers on flat faces, mostly of metals, r²SCAN+rVV10's median error is 26% (0.08 eV), more often too high than too low, which misses our mark of 20%. Between cases that share an adatom or a substrate and differ by over 0.1 eV, it has the right order in 169 of 186 pairs, with a mean error of 47% of the mean difference. The measurements have errors too, and those of different laboratories sometimes differ severalfold. Only 9 of them aren't on metals (Ge(001), Si(001), TiO2(110), graphene), and there the median error is 31% (0.09 eV), or 26% in PBEsol.", "Against 26 measured adsorption energies of metal atoms, nearly all on metals, r²SCAN+rVV10's median error is 26% (0.53 eV; always guessing the measured median gives 15%), and it binds too strongly in 21. That misses our mark of 10%.", "A harder search from other starts, begun on another potential, was made for 19 random cases of this sort (4 slower ones, on the less symmetric faces above all, had not ended, and may do worse). It changed 1 of 18 barriers by over 0.03 eV (+0.12 eV), and 3 more had a value in only one of the searches. Rearranged structures are only met by chance, and it met one over 0.1 eV below the usual search's lowest in 4 of those cases. In one its lowest site was 0.1 eV (3%) lower.", "Thicker or wider slabs of this sort weren't tried with an adatom."], "meanings": "An adsorption energy is from the clean slab and the free atom, and is negative where the atom binds. A barrier for hopping is the highest saddle on the lowest route that was found from the adatom's lowest site to a copy of it, less that site's energy. A structure counts as rearranged, and not as a site, if an atom of the slab has left its place, or if the adatom lies over 2 Å below where it would touch the slab from above (by covalent radii).", "doubts": ["Some of these results are doubtful; see the notes after them."], "energies_eV": {"barrier for hopping, in the easiest direction": {"r²SCAN+rVV10": 1.337, "rev-vdW-DF2": 1.15, "PBEsol": 1.183, "HSE06": 1.409}, "barrier for hopping, in any other direction": {"r²SCAN+rVV10": 1.709, "rev-vdW-DF2": 1.491, "PBEsol": 1.574, "HSE06": 1.947}, "adsorption energy": {"r²SCAN+rVV10": -4.977, "rev-vdW-DF2": -4.813, "PBEsol": -5.152, "HSE06+D3(BJ)": -4.903}}, "agreement_between_methods": ["The barrier for hopping spans 0.259 eV among these 4 methods, or 20% of their mean size.", "The adsorption energy spans 0.339 eV among these 4 methods, or 7% of their mean size.", "They agree on the sign of each energy that more than one of them gives."], "second_code": "r²SCAN+rVV10 single points in VASP, on our DFT code's structures in that functional, at 600 eV and with its own PAW datasets, put the barrier for hopping in the easiest direction at 1.342 eV. That is +0.005 eV (+0%) from our DFT code's, and VASP's largest force on a free atom is 0.05 eV/Å.", "rates_per_second": {"about": "At 25, 100, 250 and 400 °C, for crossing one copy of that saddle from the site that its barrier counts from, by transition-state theory with no tunnelling or recrossing. Every method takes r²SCAN+rVV10's prefactors, which treat the adatom alone, on a held slab, as a quantum harmonic oscillator. The prefactors haven't been checked against measurements, and an error of 0.1 eV in a barrier changes a rate 49-fold at 25 °C and 5.6-fold at 400 °C.", "hopping, in the easiest direction": {"prefactor": "1.4e13, 1.3e13, 1.3e13, 1.3e13 (from vibrations of 3.4, 6.9 and 11.6 THz at the site, and 1.8 and 11.9 THz across the saddle)", "r²SCAN+rVV10": "3.4e-10, 1.2e-5, 1.7e0, 1.3e3", "rev-vdW-DF2": "4.9e-7, 3.9e-3, 1.1e2, 3.2e4", "PBEsol": "1.4e-7, 1.4e-3, 5.3e1, 1.8e4", "HSE06": "2.1e-11, 1.2e-6, 3.5e-1, 3.7e2", "fastest_over_slowest": "2.4e4, 3.1e3, 3.1e2, 87"}, "hopping, in any other direction": {"prefactor": "1.2e13, 1.1e13, 1.1e13, 1.1e13 (from vibrations of 3.4, 6.9 and 11.6 THz at the site, and 2.7 and 9.5 THz across the saddle)", "r²SCAN+rVV10": "1.5e-16, 9.5e-11, 3.8e-4, 1.8e0", "rev-vdW-DF2": "7.4e-13, 8.3e-8, 4.8e-2, 7.5e1", "PBEsol": "2.9e-14, 6.3e-9, 7.6e-3, 1.8e1", "HSE06": "1.5e-20, 5.8e-14, 1.9e-6, 2.9e-2", "fastest_over_slowest": "5.1e7, 1.4e6, 2.5e4, 2.6e3"}}, "routes_in_r²SCAN+rVV10": {"barrier for hopping, in the easiest direction": "The route runs along the dimer rows. On the corrected potential the route has 8 moves, of 0.0, 2.5, 0.1, 2.5, 2.5, 0.1, 2.5 and 0.0 Å, and advances by (5.4, 5.4) Å. A move of under 0.3 Å is the surface's own rearrangement, such as a dimer's flip.", "barrier for hopping, in any other direction": "The route runs across the dimer rows. On the corrected potential the route has 8 moves, of 0.1, 2.5, 0.7, 2.8, 0.5, 0.0, 2.5 and 0.0 Å, and advances by (5.4, -5.4) Å. A move of under 0.3 Å is the surface's own rearrangement, such as a dimer's flip."}, "sites_and_saddles_in_r²SCAN+rVV10": {"lowest site": {"nearest_neighbours_A": "1 Si at 2.15, 1 Si at 2.19", "height_over_the_clean_slab's_outermost_atom_A": 1.38, "most_displaced_atom_of_the_slab": "Si, by 0.51 Å", "adatom's_Bader_charge_e": -1.26, "adatom's_Hirshfeld_moment_muB": 0.0, "highest_filled_and_lowest_empty_level_at_the_sampled_k_points_from_the_vacuum_eV": {"r²SCAN+rVV10": [-5.37, -4.82], "HSE06+D3(BJ)": [-5.56, -4.64]}, "atoms_around_the_adatom_A": "S 0.00 0.00 0.00; Si 0.79 -0.79 -1.84; Si -0.84 0.84 -1.83; Si 0.19 2.70 -2.83; Si -2.70 -0.19 -2.83; Si 2.71 0.05 -2.87; Si -0.05 -2.71 -2.87"}, "saddle of the hop in the easiest direction": {"energy_over_the_lowest_site_eV": 1.337, "nearest_neighbours_A": "1 Si at 2.06", "height_over_the_clean_slab's_outermost_atom_A": 1.55, "most_displaced_atom_of_the_slab": "Si, by 0.88 Å", "adatom's_Bader_charge_e": -1.15, "adatom's_Hirshfeld_moment_muB": 0.0, "highest_filled_and_lowest_empty_level_at_the_sampled_k_points_from_the_vacuum_eV": {"r²SCAN+rVV10": [-5.75, -5.22], "HSE06+D3(BJ)": [-5.96, -5.09]}, "adatom's_rough_share_of_the_motion_along_the_path": 0.69, "atoms_around_the_adatom_A": "S 0.00 0.00 0.00; Si 0.58 0.81 -1.80; Si -2.08 -1.51 -2.10; Si -0.18 -0.82 -3.26; Si -0.87 2.60 -2.34; Si -3.72 0.10 -1.49"}, "saddle of the hop in another direction": {"energy_over_the_lowest_site_eV": 1.709, "nearest_neighbours_A": "1 Si at 2.06", "height_over_the_clean_slab's_outermost_atom_A": 0.93, "most_displaced_atom_of_the_slab": "Si, by 1.00 Å, with its neighbours 1 S at 2.06, 2 Si at 2.33 Å", "adatom's_Bader_charge_e": -1.16, "adatom's_Hirshfeld_moment_muB": -0.02, "highest_filled_and_lowest_empty_level_at_the_sampled_k_points_from_the_vacuum_eV": {"r²SCAN+rVV10": [-5.2, -4.9], "HSE06+D3(BJ)": [-5.33, -4.75]}, "adatom's_rough_share_of_the_motion_along_the_path": 0.59, "atoms_around_the_adatom_A": "S 0.00 0.00 0.00; Si 1.16 -1.15 -1.26; Si -1.74 1.74 -1.23; Si -0.02 -2.81 -2.41; Si -2.76 0.04 -2.46; Si 2.81 0.02 -2.41; Si -0.04 2.76 -2.46"}, "other site 1": {"energy_over_the_lowest_site_eV": 0.085, "nearest_neighbours_A": "2 Si at 2.17", "height_over_the_clean_slab's_outermost_atom_A": 1.39, "most_displaced_atom_of_the_slab": "Si, by 0.86 Å", "adatom's_Bader_charge_e": -1.26, "adatom's_Hirshfeld_moment_muB": 0.0, "highest_filled_and_lowest_empty_level_at_the_sampled_k_points_from_the_vacuum_eV": {"r²SCAN+rVV10": [-5.32, -4.61]}, "atoms_around_the_adatom_A": "S 0.00 0.00 0.00; Si -0.85 0.78 -1.84; Si 0.84 -0.80 -1.83; Si 0.06 2.66 -2.89; Si -0.07 -2.70 -2.86; Si 2.72 0.14 -2.84; Si -2.74 -0.18 -2.83"}, "other site 2": {"energy_over_the_lowest_site_eV": 0.086, "nearest_neighbours_A": "2 Si at 2.17", "height_over_the_clean_slab's_outermost_atom_A": 1.38, "most_displaced_atom_of_the_slab": "Si, by 0.86 Å", "adatom's_Bader_charge_e": -1.26, "adatom's_Hirshfeld_moment_muB": 0.0, "highest_filled_and_lowest_empty_level_at_the_sampled_k_points_from_the_vacuum_eV": {"r²SCAN+rVV10": [-5.32, -4.61]}, "atoms_around_the_adatom_A": "S 0.00 0.00 0.00; Si -0.84 0.79 -1.83; Si 0.84 -0.79 -1.83; Si -0.06 -2.69 -2.86; Si 0.08 2.67 -2.88; Si -2.73 -0.17 -2.83; Si 2.73 0.16 -2.83"}}, "in_the_other_searches": {"PBEsol": {"lowest site": {"nearest_neighbours_A": "1 Si at 2.16, 1 Si at 2.19", "size_of_the_adatom's_moment_muB": 0.0}, "saddle of the easiest hop": {"nearest_neighbours_A": "1 Si at 2.16", "size_of_the_adatom's_moment_muB": 0.0}}}, "clean_surface": {"band_edges_on_a_Γ_centred_2x2_mesh_from_the_vacuum_eV": {"r²SCAN+rVV10": [-5.36, -4.98], "HSE06+D3(BJ)": [-5.52, -4.79]}, "the_same_at_the_k_points_of_the_adatom's_runs,_which_can_miss_the_edges": {"r²SCAN+rVV10": [-5.35, -4.9], "HSE06+D3(BJ)": [-5.51, -4.7]}}, "free_atom": {"moment_muB": {"r²SCAN+rVV10": 2.0, "rev-vdW-DF2": 2.0, "PBEsol": 2.0, "HSE06+D3(BJ)": 2.0}}, "notes_on_the_results": {"doubts": ["The search in r²SCAN+rVV10 and PBEsol ended with a site or path that DFT hadn't converged and that might change a barrier.", "The search in r²SCAN+rVV10 and PBEsol stopped at its limit of paths or time, with rival routes untraced, so a barrier may be too high, and the direction that is called the easiest is only the easiest that was found.", "At the saddle of the hop in the easiest direction an atom far from the adatom has moved by 0.8 Å, so its energy probably depends on the cell's size.", "At the other site 2 an atom far from the adatom has moved by 0.9 Å, so its energy probably depends on the cell's size.", "For the lowest site, saddle of the hop in the easiest direction, saddle of the hop in another direction and clean slab, the program warned in HSE06+D3(BJ) that D3's coefficients switch near this geometry, which affects the adsorption energy."]}, "run_times": ["r²SCAN+rVV10 relaxation of a clean slab in our DFT code (72 atoms): 61 s on 16 vCPUs (AMD EPYC).", "search for sites and paths on the learned potential PET-MAD-S v1.6.0 (73 atoms): 1,456 s on 8 vCPUs (Intel Xeon).", "r²SCAN+rVV10 single points that steer the search in our DFT code, 88 runs (73 atoms): 38 to 604 s each on 16 vCPUs (AMD EPYC, AMD EPYC 9755, Intel Xeon, Intel Xeon 6975P-C).", "search for sites and paths on the learned potential PET-OMat-S v1.0.0, corrected to the DFT points so far, 32 runs (73 atoms): 787 to 5,523 s each on 16 vCPUs (AMD EPYC, Intel Xeon).", "r²SCAN+rVV10 points that settle a minimum, and its search for lower states, in our DFT code, 7 runs (73 atoms): 149 to 487 s each on 16 vCPUs (AMD EPYC, AMD EPYC 9755, Intel Xeon).", "r²SCAN+rVV10 points that settle a saddle, and its search for lower states, in our DFT code, 35 runs (73 atoms): 148 to 3,045 s each on 16 vCPUs (AMD EPYC, AMD EPYC 9755, Intel Xeon, Intel Xeon 6975P-C, Intel Xeon Platinum 8488C).", "r²SCAN+rVV10 points that settle a saddle, and its search for lower states, in our DFT code, 4 runs (73 atoms): 37 to 53 s each on one H100.", "r²SCAN+rVV10 single points that steer the search in our DFT code (73 atoms): 17 s on one H100.", "r²SCAN+rVV10 single point of a clean slab, with the search for lower states, in our DFT code (72 atoms): 67 s on 16 vCPUs (AMD EPYC).", "r²SCAN+rVV10 states of a free atom in our DFT code (1 atoms): 369 s on 8 vCPUs (AMD EPYC).", "r²SCAN+rVV10 single point of a clean slab, for its band edges, in our DFT code (72 atoms): 7 s on one H100.", "r²SCAN+rVV10 single points for the adatom's vibrations in our DFT code, 3 runs (73 atoms): 17 to 24 s each on one H100.", "rev-vdW-DF2 relaxation of a clean slab in our DFT code, 2 runs (72 atoms): 26 to 85 s each on 16 vCPUs (AMD EPYC).", "rev-vdW-DF2 single point of a clean slab, with the search for lower states, in our DFT code (72 atoms): 47 s on 16 vCPUs (AMD EPYC).", "rev-vdW-DF2 states of a free atom in our DFT code (1 atoms): 233 s on 8 vCPUs (AMD EPYC 9755).", "rev-vdW-DF2 points that settle a minimum, and its search for lower states, in our DFT code, 3 runs (73 atoms): 29 to 32 s each on one H100.", "rev-vdW-DF2 points that settle a saddle, and its search for lower states, in our DFT code, 4 runs (73 atoms): 28 to 172 s each on one H100.", "PBEsol relaxation of a clean slab in our DFT code, 2 runs (72 atoms): 13 to 61 s each on 16 vCPUs (AMD EPYC).", "PBEsol single point of a clean slab, with the search for lower states, in our DFT code (72 atoms): 36 s on 16 vCPUs (AMD EPYC).", "PBEsol states of a free atom in our DFT code (1 atoms): 117 s on 8 vCPUs (AMD EPYC).", "PBEsol points that settle a minimum, and its search for lower states, in our DFT code, 5 runs (73 atoms): 23 to 42 s each on one H100.", "PBEsol points that settle a saddle, and its search for lower states, in our DFT code, 32 runs (73 atoms): 26 to 93 s each on one H100.", "PBEsol single points that steer the search in our DFT code, 84 runs (73 atoms): 10 to 31 s each on one H100.", "HSE06+D3(BJ) single point of a clean slab, with the search for lower states, in our DFT code (72 atoms): 26 s on one H100.", "HSE06+D3(BJ) states of a free atom in our DFT code (1 atoms): 164 s on 8 vCPUs (AMD EPYC).", "HSE06+D3(BJ) single point of a clean slab, for its band edges, in our DFT code (72 atoms): 10 s on one H100.", "HSE06+D3(BJ) single points, with the search for lower states, in our DFT code (73 atoms): 63 s on one H100."]}